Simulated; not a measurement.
{"formula": "Ca2Ag2Ga", "space_group": "C2/m", "property": "relaxed structure and formation energy", "method": {"name": "r²SCAN", "program": "dft", "known_error": "On alloys and other crystals with few anions or none in our tests, it missed measured formation enthalpies by 0.05 eV per atom and volumes by 1.5% on average. Its competing phases and elements may have used any of our builds. Put on one zero, their energies agreed within 0.13 meV per atom in nine of ten, but about one magnetic run in fifty ended in another state."}, "notes": ["A learned potential took the relaxation's first steps, and DFT finished it. No distortion of lower symmetry was looked for, except any that an order of spins or orbitals brings, so the crystal may be unstable against one.", "The hull is built from a list of measured and predicted phases of these elements, in the same method. Most of those were relaxed by a learned potential and then loosely by DFT, which in a few left the potential's cell as it was.", "In our tests the cohesive energies of 22 transition metals missed by 0.4 eV per atom on average, and a compound carries its elements' errors in proportion.", "The states at the Fermi level are averaged over about 0.1 eV.", "A label such as Ca1 counts that element's sites, in the structure's order.", "The formation energy is relative to fcc Ca, fcc Ag and α-Ga."], "values": {"formation_energy_eV_per_atom": -0.354, "energy_above_hull_meV_per_atom": 47, "cohesive_energy_eV_per_atom": 2.9, "band_gap_eV": 0.0, "states_at_fermi_level_per_eV_per_atom": 0.58, "unenhanced_sommerfeld_coefficient_mJ_per_K2_per_mol_of_atoms": 1.37, "density_g_per_cm3": 5.01, "volume_Å3_per_atom": 24.26, "magnetic_order": "none", "dimensions_of_bonding": 3, "is_polar": false, "nearest_neighbours_Å": {"Ag–Ga": 2.61, "Ca–Ag": 3.17}, "neighbours": {"Ca1": "7 Ag at 3.18 to 3.35 Å, 4 Ga (2 at 3.19, 1 at 3.21 and 1 at 3.33 Å) and 4 Ca (1 at 3.70, 1 at 3.83 and 2 at 3.91 Å)", "Ca2": "6 Ag at 3.17 to 3.32 Å, 2 Ga at 3.37 Å and 6 Ca at 3.80 to 3.97 Å", "Ag1": "3 Ga (2 at 2.61 and 1 at 2.79 Å), 1 Ag at 2.89 Å and 6 Ca (3 at 3.18, 1 at 3.34 and 2 at 3.35 Å)", "Ag2": "1 Ga at 2.66 Å, 1 Ag at 2.76 Å (Ga–Ag–Ag 117°) and 7 Ca at 3.17 to 3.32 Å", "Ga": "4 Ag (2 at 2.61, 1 at 2.66 and 1 at 2.79 Å) and 6 Ca at 3.19 to 3.37 Å"}, "shortest_distances_of_other_pairs_Å": {"Ga–Ga": 3.82}, "lowest_mixture_of_other_formulas": [{"formula": "CaAgGa", "space_group": "Imm2", "share_of_atoms": 0.6, "formation_energy_eV_per_atom": -0.464, "structure_is_by_analogy": true}, {"formula": "CaAg", "space_group": "Cmcm", "share_of_atoms": 0.4, "formation_energy_eV_per_atom": -0.306, "structure_is_from": "the Materials Project"}], "energy_above_that_mixture_meV_per_atom": 47}, "structure": {"cell": {"a": 10.887, "b": 4.542, "c": 11.052, "beta": 117.41}, "sites": [["Ca", "4i", 0.0112, 0, 0.3379], ["Ca", "4i", 0.1946, 0, 0.1142], ["Ag", "4i", 0.3508, 0, 0.4386], ["Ag", "4i", 0.4879, 0, 0.119], ["Ga", "4i", 0.2777, 0, 0.6493]], "relaxed_in": "r²SCAN", "before_relaxation": {"source": "a calculated one from the Alexandria database", "space_group": "C2/m", "cell": {"a": 11.216, "b": 4.412, "c": 11.208, "beta": 116.77}, "sites": [["Ca", "4i", 0.0054, 0, 0.3352], ["Ca", "4i", 0.1914, 0, 0.1122], ["Ag", "4i", 0.3545, 0, 0.4381], ["Ag", "4i", 0.481, 0, 0.1171], ["Ga", "4i", 0.2851, 0, 0.6521]]}}, "notes_on_the_results": {"notes": ["Another structure of this formula, one built by analogy with a form of Ca₂Cu₂Ga, in space group Immm, lies 22 meV per atom below the crystal. That structure has a formation energy of −0.376 eV per atom and 23.6 Å³ per atom, and is listed with 5 atoms in its primitive cell. On its own mesh of k-points, that structure's gap is zero in r²SCAN.", "No lower state came from starting with parallel spins."]}, "run_times": {"relaxation_and_ground_state": ["The learned potential PET-MAD, first guess at the structure, which DFT may not use (10 atoms): 14 s on 4 vCPUs (Intel Xeon).", "r²SCAN single point, 2 runs (10 atoms): 12 s (128 k-points, light settings) and 20 s (50 k-points, spin-polarised) on 4 vCPUs (AMD EPYC).", "r²SCAN single point, 3 runs (10 atoms): from 7 s (128 k-points, spin-polarised, light settings) to 15 s (450 k-points) on 16 vCPUs (AMD EPYC), summing to 33 s.", "r²SCAN relaxation, 2 runs (10 atoms, 4 steps): 12 s (192 k-points) and 18 s (450 k-points) on 16 vCPUs (AMD EPYC).", "r²SCAN single point with band energies (10 atoms, 240 k-points, bands at 278 k-points): 18 s on 16 vCPUs (AMD EPYC).", "Together these used 25 vCPU-minutes."]}}